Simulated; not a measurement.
{"series": "Ions by the loss of I from GeHₙI2, in the gas", "what_changes": "the number of H ligands, n", "about": "These values are gathered from the members' own records, and the series may have further members that aren't given here. A pair of members is compared in the methods that have both. The methods disagree on it if two put it in opposite orders, each by more than any stated margin, and it's otherwise too close to tell if one is within that margin. Signs are counted likewise. A percentage is null where the mean size is within the margin. Agreement between methods doesn't show that they're right.", "quantities": [{"quantity": "the threshold at 0 K of dissociative attachment, with the electron on what is lost, in eV", "methods_and_checks": ["A threshold is the least energy that an electron has to bring for the parts at rest, with no barrier or resonance calculated, and a negative one means that the step gives out energy. Single points in PySCF, in a triple-zeta basis with diffuse functions (quadruple zeta for CCSD(T)), on ωB97X-D3(BJ) structures, with a shared spin–orbit shift and, unless the value is vertical, zero-point energy. A member may never have been made. Each ion has the lowest form that any start reached. Other isomers weren't searched for, and may lie lower. Thresholds of attachment aren't checked against measurements."], "members": [{"member": "e⁻ + GeI2 → GeI + I⁻", "ωB97M-V": -0.37, "PBE0-D3(BJ)": -0.23, "r²SCAN-D4": -0.27, "B2GP-PLYP-D3(BJ)": -0.2, "CCSD(T)": -0.35}, {"member": "e⁻ + GeHI2 → GeHI + I⁻", "ωB97M-V": -1.62, "PBE0-D3(BJ)": -1.38, "r²SCAN-D4": -1.36, "B2GP-PLYP-D3(BJ)": -1.43, "CCSD(T)": -1.59}, {"member": "e⁻ + GeH2I2 → GeH2I + I⁻", "ωB97M-V": -0.31, "PBE0-D3(BJ)": -0.25, "r²SCAN-D4": -0.36, "B2GP-PLYP-D3(BJ)": -0.18, "CCSD(T)": -0.27}], "agreement": {"margin": 0.05, "all methods": {"on_each_member's_sign": {"agree": 3, "disagree": 0}, "on_each_pair's_order": {"agree": 2, "disagree": 1}}, "PBE0-D3(BJ) against ωB97M-V": {"on_each_member's_sign": {"agree": 3, "disagree": 0}, "on_each_pair's_order": {"agree": 2, "disagree": 0, "too_close_to_tell": 1}, "mean_difference": 0.147, "mean_absolute_difference_as_percent_of_the_mean_size": 19.1, "mean_absolute_difference_in_changes_between_members_as_percent_of_their_mean_size": 13.7}, "r²SCAN-D4 against ωB97M-V": {"on_each_member's_sign": {"agree": 3, "disagree": 0}, "on_each_pair's_order": {"agree": 2, "disagree": 1}, "mean_difference": 0.103, "mean_absolute_difference_as_percent_of_the_mean_size": 17.8, "mean_absolute_difference_in_changes_between_members_as_percent_of_their_mean_size": 23.7}, "B2GP-PLYP-D3(BJ) against ωB97M-V": {"on_each_member's_sign": {"agree": 3, "disagree": 0}, "on_each_pair's_order": {"agree": 2, "disagree": 0, "too_close_to_tell": 1}, "mean_difference": 0.163, "mean_absolute_difference_as_percent_of_the_mean_size": 21.3, "mean_absolute_difference_in_changes_between_members_as_percent_of_their_mean_size": 4.6}, "CCSD(T) against ωB97M-V": {"on_each_member's_sign": {"agree": 3, "disagree": 0}, "on_each_pair's_order": {"agree": 3, "disagree": 0}, "mean_difference": 0.03, "mean_absolute_difference_as_percent_of_the_mean_size": 3.9, "mean_absolute_difference_in_changes_between_members_as_percent_of_their_mean_size": 1.5}}}, {"quantity": "the threshold at 0 K of dissociative ionisation, in eV", "methods_and_checks": ["A threshold is the least energy that an electron has to bring for the parts at rest, with no barrier or resonance calculated, and a negative one means that the step gives out energy. Single points in PySCF, in a triple-zeta basis with diffuse functions (quadruple zeta for CCSD(T)), on ωB97X-D3(BJ) structures, with a shared spin–orbit shift and, unless the value is vertical, zero-point energy. A member may never have been made. Each ion has the lowest form that any start reached. Other isomers weren't searched for, and may lie lower. The check that follows covers only the members that are marked as within it. On 16 measured thresholds of dissociative ionisation (of halomethanes, three hydrides and three carbonyls), ωB97M-V is off by a mean of 0.25 eV (2.1%), which passes the limit of 3% that was set beforehand, as do its trends."], "members": [{"member": "e⁻ + GeI2 → GeI⁺ + I + 2 e⁻", "ωB97M-V": 9.76, "PBE0-D3(BJ)": 9.99, "r²SCAN-D4": 10.03, "B2GP-PLYP-D3(BJ)": 9.86, "CCSD(T)": 9.77}, {"member": "e⁻ + GeHI2 → GeHI⁺ + I + 2 e⁻", "ωB97M-V": 10.24, "PBE0-D3(BJ)": 10.42, "r²SCAN-D4": 10.43, "B2GP-PLYP-D3(BJ)": 10.32, "CCSD(T)": 10.28}, {"member": "e⁻ + GeH2I2 → GeH2I⁺ + I + 2 e⁻", "ωB97M-V": 10.3, "PBE0-D3(BJ)": 10.44, "r²SCAN-D4": 10.45, "B2GP-PLYP-D3(BJ)": 10.36, "CCSD(T)": 10.33}], "agreement": {"margin": 0.05, "all methods": {"on_each_member's_sign": {"agree": 3, "disagree": 0}, "on_each_pair's_order": {"agree": 2, "disagree": 0, "too_close_to_tell": 1}}, "PBE0-D3(BJ) against ωB97M-V": {"on_each_member's_sign": {"agree": 3, "disagree": 0}, "on_each_pair's_order": {"agree": 2, "disagree": 0, "too_close_to_tell": 1}, "mean_difference": 0.183, "mean_absolute_difference_as_percent_of_the_mean_size": 1.8, "mean_absolute_difference_in_changes_between_members_as_percent_of_their_mean_size": 16.7}, "r²SCAN-D4 against ωB97M-V": {"on_each_member's_sign": {"agree": 3, "disagree": 0}, "on_each_pair's_order": {"agree": 2, "disagree": 0, "too_close_to_tell": 1}, "mean_difference": 0.203, "mean_absolute_difference_as_percent_of_the_mean_size": 2.0, "mean_absolute_difference_in_changes_between_members_as_percent_of_their_mean_size": 22.2}, "B2GP-PLYP-D3(BJ) against ωB97M-V": {"on_each_member's_sign": {"agree": 3, "disagree": 0}, "on_each_pair's_order": {"agree": 2, "disagree": 0, "too_close_to_tell": 1}, "mean_difference": 0.08, "mean_absolute_difference_as_percent_of_the_mean_size": 0.8, "mean_absolute_difference_in_changes_between_members_as_percent_of_their_mean_size": 7.4}, "CCSD(T) against ωB97M-V": {"on_each_member's_sign": {"agree": 3, "disagree": 0}, "on_each_pair's_order": {"agree": 2, "disagree": 0, "too_close_to_tell": 1}, "mean_difference": 0.0267, "mean_absolute_difference_as_percent_of_the_mean_size": 0.3, "mean_absolute_difference_in_changes_between_members_as_percent_of_their_mean_size": 5.6}}}, {"quantity": "the threshold at 0 K of dissociative attachment, with the electron on what remains, in eV", "methods_and_checks": ["A threshold is the least energy that an electron has to bring for the parts at rest, with no barrier or resonance calculated, and a negative one means that the step gives out energy. Single points in PySCF, in a triple-zeta basis with diffuse functions (quadruple zeta for CCSD(T)), on ωB97X-D3(BJ) structures, with a shared spin–orbit shift and, unless the value is vertical, zero-point energy. A member may never have been made. Each ion has the lowest form that any start reached. Other isomers weren't searched for, and may lie lower. Thresholds of attachment aren't checked against measurements."], "members": [{"member": "e⁻ + GeI2 → GeI⁻ + I", "ωB97M-V": 1.1, "PBE0-D3(BJ)": 1.22, "r²SCAN-D4": 1.14, "B2GP-PLYP-D3(BJ)": 1.28, "CCSD(T)": 1.07}, {"member": "e⁻ + GeHI2 → GeHI⁻ + I", "ωB97M-V": -0.22, "PBE0-D3(BJ)": 0.01, "r²SCAN-D4": -0.01, "B2GP-PLYP-D3(BJ)": -0.01, "CCSD(T)": -0.2}, {"member": "e⁻ + GeH2I2 → GeH2I⁻ + I", "ωB97M-V": 0.06, "PBE0-D3(BJ)": 0.27, "r²SCAN-D4": 0.21, "B2GP-PLYP-D3(BJ)": 0.29, "CCSD(T)": 0.14}], "agreement": {"margin": 0.05, "all methods": {"on_each_member's_sign": {"agree": 2, "disagree": 0, "too_close_to_tell": 1}, "on_each_pair's_order": {"agree": 3, "disagree": 0}}, "PBE0-D3(BJ) against ωB97M-V": {"on_each_member's_sign": {"agree": 2, "disagree": 0, "too_close_to_tell": 1}, "on_each_pair's_order": {"agree": 3, "disagree": 0}, "mean_difference": 0.187, "mean_absolute_difference_as_percent_of_the_mean_size": 40.6, "mean_absolute_difference_in_changes_between_members_as_percent_of_their_mean_size": 8.3}, "r²SCAN-D4 against ωB97M-V": {"on_each_member's_sign": {"agree": 2, "disagree": 0, "too_close_to_tell": 1}, "on_each_pair's_order": {"agree": 3, "disagree": 0}, "mean_difference": 0.133, "mean_absolute_difference_as_percent_of_the_mean_size": 29.0, "mean_absolute_difference_in_changes_between_members_as_percent_of_their_mean_size": 12.9}, "B2GP-PLYP-D3(BJ) against ωB97M-V": {"on_each_member's_sign": {"agree": 2, "disagree": 0, "too_close_to_tell": 1}, "on_each_pair's_order": {"agree": 3, "disagree": 0}, "mean_difference": 0.207, "mean_absolute_difference_as_percent_of_the_mean_size": 44.9, "mean_absolute_difference_in_changes_between_members_as_percent_of_their_mean_size": 3.8}, "CCSD(T) against ωB97M-V": {"on_each_member's_sign": {"agree": 3, "disagree": 0}, "on_each_pair's_order": {"agree": 3, "disagree": 0}, "mean_difference": 0.0233, "mean_absolute_difference_as_percent_of_the_mean_size": 9.4, "mean_absolute_difference_in_changes_between_members_as_percent_of_their_mean_size": 8.3}}}]}